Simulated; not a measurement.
{"formula": "Ba3Lu4O9", "space_group": "R3", "property": "quasiparticle band gap", "method": {"name": "G₀W₀ from r²SCAN with the DFT code's correction for the incomplete basis and the self-energy's off-diagonal terms, without phonons or spin–orbit coupling, but for the values that name the coupling", "program": "The DFT code, with the basis correction and the off-diagonal terms from", "known_error": "In our tests on 3 compounds of Lu, G₀W₀ from r²SCAN with the basis correction and the self-energy's diagonal alone was 0.5 eV (8%) wider than the one measured band gap, of 5.79 eV. It lay from 0 to 0.12 eV below the 2 measured optical gaps, which excitons can lower, and differed from them by 4% in the median. Spin–orbit coupling was included in 2 of those tests. This record also has the off-diagonal terms, which usually narrow the gaps of Lu's oxides. With them and with spin–orbit coupling, in one compound of Lu, G₀W₀ from r²SCAN was 0.1 eV (1%) wider than the one measured band gap, of 5.79 eV."}, "notes": ["For the gap with spin–orbit coupling, each band edge is moved as the coupling moves it in r²SCAN.", "r²SCAN puts lutetium's filled 4f level too high, so the change that the coupling makes there may be far too large.", "Excitons absorb light below this gap: by some tens of meV in a covalent semiconductor, by up to several tenths of an eV in an oxide, and by 1 to 4 eV where molecular ions or separate groups, such as NO₂⁻ or VO₄³⁻, hold them.", "Coordinates of k are in the reciprocal axes of the conventional cell."], "caution": "Some of these results are doubtful; see the notes after them.", "structure": {"cell": {"a": 5.999, "c": 24.866}, "sites": [["Ba", "3a", 0, 0, 0], ["Ba", "3a", 0, 0, 0.1617], ["Ba", "3a", 0, 0, 0.5829], ["Lu", "3a", 0, 0, 0.2987], ["Lu", "3a", 0, 0, 0.4233], ["Lu", "3a", 0, 0, 0.7373], ["Lu", "3a", 0, 0, 0.8623], ["O", "9b", 0.0009, 0.5412, 0.5808], ["O", "9b", 0.0137, 0.443, 0.0247], ["O", "9b", 0.1134, 0.7646, 0.4683]], "relaxed_in": "r²SCAN", "starting_structure": "a calculated one from the Materials Project"}, "values": {"band_gap_eV": 5.55, "gap_type": "direct, or nearly so", "valence_top_at": "Γ", "conduction_bottom_at": "Γ", "least_direct_gap_eV": 5.55, "numerical_error_eV": 0.25, "quasiparticle_weight_at_valence_top": 0.77, "quasiparticle_weight_at_conduction_bottom": 0.84, "gap_between_the_same_states_in_r²SCAN_eV": 3.95, "gap_between_the_same_states_with_bare_exchange_eV": 14.8, "band_gap_with_spin_orbit_eV": 5.38, "gap_type_with_spin_orbit": "direct", "least_direct_gap_with_spin_orbit_eV": 5.38}, "measured": ["Measured: band gap 5.64 eV (powder, diffuse reflectance)."], "ground_state": {"method": "r²SCAN", "program": "dft", "energy_above_hull_meV_per_atom": 0, "band_gap_eV": 3.95, "magnetic_order": "none"}, "notes_on_the_results": {"notes": ["Other k-points, in another valley or along a flat band, lie so near an edge in energy that whether the gap is direct is too close to tell. Taken at face value, the valence band is 0.06 eV lower at a point near k = (0, 0.25, 0.5) than at Γ.", "On 32 k-points, with the screening and the empty bands cut off at 100 eV, G₀W₀'s gap is an unconverged 5.39 eV between the two states that form the edges with the basis correction, but before the bands mix. Extrapolating the mesh, from 8 and 32 points, changes that by 0.00 eV. The DFT code's own correction for the incomplete basis, taken from two further runs on that finer mesh, one without it and one with it and with the program's own choice of bands and screening cutoff, changes it by +0.51 eV. The self-energy's off-diagonal terms, which let the bands mix, are from one more run on that mesh, and change the gap by −0.35 eV. The numerical error is about ±0.25 eV, mostly from the basis. The basis's share of that error isn't measured for this crystal, but is taken as 40% of the correction, and at least 0.25 eV. That of the mixing isn't estimated, and is left out.", "Where r²SCAN mixes Lu's filled 4f levels into the valence top, the off-diagonal terms can undo part of that and raise the top, though no second code has checked by how much.", "The weights Z, the gaps between the same states and any remark on the bands' order are for the states before they mix.", "The compact f levels of Lu converge very slowly with the basis in GW, so where they form a band edge, the gap rests on the DFT code's correction for that basis, and may be off by a few tenths of an eV. Its accuracy isn't established for Lu, where the error may be larger.", "The quasiparticle equation is linearised, but for the off-diagonal terms' effect, which is the difference between its roots with and without them. The weights Z are from the runs without the basis correction.", "The DFT code gives the quasiparticle levels and their correction for the basis, and our own scripts extrapolate them in k-points and interpolate them onto a denser mesh of k-points."]}, "run_times": {"this_property": ["G₀W₀@r²SCAN quasiparticle energies with their ground state (16 atoms, 2×2×2 k-mesh, 679 bands, 100 eV screening cutoff): 41 s on 4 vCPUs (Intel Xeon).", "G₀W₀@r²SCAN quasiparticle energies with their ground state (16 atoms, 32 k-points, 679 bands, 100 eV screening cutoff): 77 s on 16 vCPUs (AMD EPYC).", "r²SCAN single point with band energies (16 atoms, 49 k-points, bands at 4 k-points): 18 s on 4 vCPUs (Intel Xeon).", "G₀W₀@r²SCAN quasiparticle energies without the basis correction, with their ground state (16 atoms, 32 k-points, 679 bands, 100 eV screening cutoff): 5.0 min on 4 vCPUs (Intel Xeon).", "G₀W₀@r²SCAN quasiparticle energies with the basis correction, with their ground state (16 atoms, 32 k-points, 477 bands, 100 eV screening cutoff): 5.1 min on 4 vCPUs (Intel Xeon).", "G₀W₀@r²SCAN quasiparticle energies with the basis correction and off-diagonal terms, with their ground state (16 atoms, 32 k-points, 477 bands, 100 eV screening cutoff): 5.9 min on 4 vCPUs (Intel Xeon).", "r²SCAN+SOC single point with band energies (16 atoms, 49 k-points, with a search for the band edges over many further k-points): 38 s on 16 vCPUs (AMD EPYC).", "Together these used 98 vCPU-minutes."]}}